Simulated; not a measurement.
{"formula": "C12H10B2N2O2", "space_group": "P2_1/c", "property": "electric field gradients and quadrupole couplings", "method": {"name": "r²SCAN+rVV10", "program": "dft", "known_error": "In our tests on 74 crystals, 83 quadrupole couplings of various elements lay typically 10% from the measured ones, and within 25% four times in five, though small ones can be far off."}, "notes": ["The gradients are for atoms at rest. Vzz is the tensor's principal value of largest size. A coupling is the size of eQVzz/h, for the isotope's tabulated quadrupole moment Q (Stone, IAEA, INDC(NDS)-0833, 2021). A site's number counts its element's sites in the structure's order.", "Our tests had no ²H, and no ¹⁴N in a molecule. Where water or a CH₃, NH₃ or NH₄ group turns, a measured coupling is an average, and can be far smaller.", "The remaining notes are on the crystal's structure and ground state.", "In a crystal of molecules, the gap in r²SCAN+rVV10 was typically 35 to 45% narrower than by G₀W₀ in our tests."], "caution": "Some of these results are doubtful; see the notes after them.", "structure": {"cell": {"a": 9.035, "b": 6.368, "c": 10.691, "beta": 119.92}, "sites": [["C", "4e", 0.1211, 0.1903, 0.4252], ["C", "4e", 0.139, 0.2218, 0.3043], ["C", "4e", 0.1969, 0.0186, 0.5166], ["C", "4e", 0.2328, 0.0827, 0.2698], ["C", "4e", 0.2874, 0.6188, 0.9806], ["C", "4e", 0.3061, 0.5893, 0.8594], ["H", "4e", 0.0459, 0.1993, 0.9475], ["H", "4e", 0.0777, 0.1432, 0.7361], ["H", "4e", 0.1837, 0.5079, 0.1106], ["H", "4e", 0.248, 0.1066, 0.1764], ["H", "4e", 0.434, 0.7363, 0.277], ["B", "4e", 0.4443, 0.6117, 0.4754], ["O", "4e", 0.37, 0.7017, 0.5522], ["N", "4e", 0.4027, 0.7446, 0.3553]], "relaxed_in": "r²SCAN+rVV10", "starting_structure": "a measured one from the Crystallography Open Database"}, "values": {"sites": {"C1": {"Vzz_1e21_V_per_m2": 2.3, "asymmetry": 0.15}, "C2": {"Vzz_1e21_V_per_m2": 2.69, "asymmetry": 0.06}, "C3": {"Vzz_1e21_V_per_m2": 2.21, "asymmetry": 0.18}, "C4": {"Vzz_1e21_V_per_m2": 2.08, "asymmetry": 0.25}, "C5": {"Vzz_1e21_V_per_m2": -3.31, "asymmetry": 0.62}, "C6": {"Vzz_1e21_V_per_m2": -2.59, "asymmetry": 0.25}, "H1": {"Vzz_1e21_V_per_m2": 2.9, "asymmetry": 0.07, "isotope": "2H", "quadrupole_coupling_size_MHz": 0.2, "highest_NQR_line_MHz": 0.154}, "H2": {"Vzz_1e21_V_per_m2": 2.87, "asymmetry": 0.07, "isotope": "2H", "quadrupole_coupling_size_MHz": 0.198, "highest_NQR_line_MHz": 0.152}, "H3": {"Vzz_1e21_V_per_m2": 2.9, "asymmetry": 0.07, "isotope": "2H", "quadrupole_coupling_size_MHz": 0.2, "highest_NQR_line_MHz": 0.154}, "H4": {"Vzz_1e21_V_per_m2": 2.87, "asymmetry": 0.07, "isotope": "2H", "quadrupole_coupling_size_MHz": 0.199, "highest_NQR_line_MHz": 0.152}, "H5": {"Vzz_1e21_V_per_m2": 3.62, "asymmetry": 0.11, "isotope": "2H", "quadrupole_coupling_size_MHz": 0.25, "highest_NQR_line_MHz": 0.195}, "B": {"Vzz_1e21_V_per_m2": 2.68, "asymmetry": 0.91, "Vzz_axis": "at 90° to its shortest bond (to O)", "isotope": "11B", "quadrupole_coupling_size_MHz": 2.63, "highest_NQR_line_MHz": 1.48}, "O": {"Vzz_1e21_V_per_m2": 12.8, "asymmetry": 0.08, "isotope": "17O", "quadrupole_coupling_size_MHz": 7.91, "highest_NQR_line_MHz": 2.37}, "N": {"Vzz_1e21_V_per_m2": 4.79, "asymmetry": 0.95, "isotope": "14N", "quadrupole_coupling_size_MHz": 2.37, "highest_NQR_line_MHz": 2.34}}}, "ground_state": {"method": "r²SCAN+rVV10", "program": "dft", "energy_above_hull_meV_per_atom": 258, "magnetic_order": "none"}, "notes_on_the_results": {"notes": ["By Löwdin's projections, B's p orbital along the axis of Vzz holds 0.52 electrons, and the two across it 0.72 each on average. These counts move charge from anions to cations, so they compare only between sites with like neighbours, and to about 0.03 electron. In our tests such counts followed large changes of a gradient, but not always those of about 10%.", "Where the asymmetry is near 1, Vzz's sign and axis say little."]}, "run_times": {"this_property": ["r²SCAN+rVV10 single point with electric field gradients (56 atoms, 72 k-points): 21 s on 16 vCPUs (Intel Xeon).", "r²SCAN+rVV10 single point (56 atoms, 72 k-points): 55 s on 16 vCPUs (Intel Xeon).", "Together these used 20 vCPU-minutes."]}}